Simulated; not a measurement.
{"formula": "Sc3In2Ga", "space_group": "P4/mmm", "property": "surface energy and work function", "of": {"face": "(1 0 0)", "termination": "half a plane of In2Ga, with 3 Sc at 1.58 Å beneath it as cut"}, "method": {"name": "r²SCAN on a slab", "program": "dft", "known_error": "In our r²SCAN tests on four faces of Fe and Ni, work functions were 0.25 to 1.0 eV too low, and Fe's mean surface energy matched measurement; other magnets' are untested."}, "notes": ["The slab was started in the crystal's magnetic order, and no other was tried at the face.", "The surface stress is rough: in our test on one face of a metal, it went from 0.8 to 1.9 N/m with the mesh and the thickness.", "The moments are sizes, for each element's outermost atoms, however deep those lie. Each is within a sphere whose radius is about 0.4 of its atom's shortest bond, so a change in that bond at the face changes the value by that alone.", "The cut leaves half of one plane on each side, and a face that ends in a whole plane can have very different values.", "The slab is bare and stoichiometric. A learned potential (PET-OMat) chose its cut and starting positions, from which r²SCAN relaxed it. A reconstruction may have been missed, and no other thickness was tried.", "The remaining notes are on the crystal's structure and ground state.", "r²SCAN can give a metal moments that are too large, or that the real one lacks, and can choose the wrong order."], "caution": "The crystal's structure or ground state is in some doubt; see the notes after the results.", "structure": {"cell": {"a": 3.157, "c": 12.664}, "sites": [["Sc", "1a", 0, 0, 0], ["Sc", "2g", 0, 0, 0.3504], ["In", "2h", 0.5, 0.5, 0.1738], ["Ga", "1d", 0.5, 0.5, 0.5]], "relaxed_in": "r²SCAN", "starting_structure": "a calculated one from the Alexandria database", "slab": {"atoms": 48, "thickness_A": 12.6, "surface_cell": {"a": 3.16, "b": 25.33, "gamma": 90.0}}}, "values": {"surface_energy_J_per_m2": 1.38, "work_function_eV": 3.94, "tensile_surface_stress_averaged_over_directions_N_per_m": 0.9, "outer_atoms_move_out_from_slab_middle_A": {"In": -0.04, "Ga": -0.24}, "moment_within_spheres_of_topmost_atoms_μB": {"Sc": {"least": 0.04, "greatest": 0.42}}, "their_moment_within_spheres_in_the_crystal_μB": {"Sc": 0.32}}, "ground_state": {"method": "r²SCAN", "program": "dft", "energy_above_hull_meV_per_atom": 19, "magnetic_order": "antiferromagnetic", "kind_of_order_is_decided_in_this_method": false}, "notes_on_the_results": {"notes": ["The cut breaks 20.0 Sc–In (3.13 to 3.16 Å), 10.0 Sc–Ga (2.93 Å), 7.5 Sc–Sc (3.16 Å), 5.0 In–In (3.16 Å) and 2.5 Ga–Ga (3.16 Å) bonds per nm², for the two new faces together.", "Another cut of this face gives 1.43 J/m², as the mean of its two sides.", "The remaining notes are on the crystal's structure and ground state.", "The magnetic order is undecided, since the lowest states are too close to rank with confidence."]}, "run_times": {"this_property": ["The learned potential PET-OMat, first guess at the structure, which DFT may not use (12 atoms): 12 s on 4 vCPUs (AMD EPYC).", "The learned potential PET-OMat, screening and relaxations of candidate slabs, 3 runs (at most 96 atoms): from 34 s (1 face) to 3.0 min (14 faces) on 16 vCPUs (AMD EPYC), summing to 4.7 min.", "r²SCAN relaxation in a fixed cell, 2 runs (spin-polarised, cell with vacuum): 2.6 min (60 atoms, 18 k-points, 5 steps) and 5.8 min (48 atoms, 24 k-points, 4 steps) on 16 vCPUs.", "r²SCAN relaxation in a fixed cell (12 atoms, 144 k-points, spin-polarised, cell with vacuum, 4 steps): 1.8 min on 4 vCPUs (Intel Xeon 6975P-C).", "r²SCAN relaxation in a fixed cell (48 atoms, 24 k-points, spin-polarised, cell with vacuum, 6 steps): 14 s on one H100 GPU.", "r²SCAN single point, 4 runs (spin-polarised): from 44 s (12 atoms, 1,134 k-points) to 11 min (48 atoms, 54 k-points, cell with vacuum) on 16 vCPUs, summing to 14 min.", "r²SCAN single point, 2 runs (12 atoms, spin-polarised): 2.5 min (324 k-points, cell with vacuum) and 4.7 min (972 k-points) on 4 vCPUs.", "r²SCAN single point (48 atoms, 54 k-points, spin-polarised, cell with vacuum): 15 s on one H100 GPU.", "Together these used 7.9 vCPU-hours and 29 s of an H100.", "These runs were for 4 cuts of its faces together."]}}